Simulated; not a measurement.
{"formula": "TaZn", "space_group": "P4/mmm", "property": "electric field gradients and quadrupole couplings", "method": {"name": "r²SCAN", "program": "dft", "known_error": "In our tests on 74 crystals, 83 quadrupole couplings of various elements lay typically 10% from the measured ones, and within 25% four times in five, though small ones can be far off."}, "notes": ["The gradients are for atoms at rest. Vzz is the tensor's principal value of largest size. A coupling is the size of eQVzz/h, for the isotope's tabulated quadrupole moment Q (Stone, IAEA, INDC(NDS)-0833, 2021). A site's number counts its element's sites in the structure's order.", "Spin–orbit coupling is left out, which can move the gradients at and beside Ta. In our tests it moved some heavy elements' by next to nothing, and Bi's in Bi₂Se₃ by over half."], "caution": "Some of these results are doubtful; see the notes after them.", "structure": {"cell": {"a": 3.939, "c": 8.235}, "sites": [["Ta", "2e", 0, 0.5, 0.5], ["Ta", "2g", 0, 0, 0.2356], ["Zn", "2f", 0, 0.5, 0], ["Zn", "2h", 0.5, 0.5, 0.2464]], "relaxed_in": "r²SCAN", "starting_structure": "a calculated one from the Open Quantum Materials Database"}, "values": {"sites": {"Ta1": {"Vzz_1e21_V_per_m2": 22.8, "asymmetry": 0.28, "isotope": "181Ta", "quadrupole_coupling_size_MHz": 1744, "highest_NQR_line_MHz": 371}, "Ta2": {"Vzz_1e21_V_per_m2": -16.5, "asymmetry": 0.0, "isotope": "181Ta", "quadrupole_coupling_size_MHz": 1268, "highest_NQR_line_MHz": 272}, "Zn1": {"Vzz_1e21_V_per_m2": 5.65, "asymmetry": 0.3, "Vzz_axis": "at right angles to c", "isotope": "67Zn", "quadrupole_coupling_size_MHz": 16.7, "highest_NQR_line_MHz": 4.92}, "Zn2": {"Vzz_1e21_V_per_m2": 4.28, "asymmetry": 0.0, "Vzz_axis": "along c", "isotope": "67Zn", "quadrupole_coupling_size_MHz": 12.6, "highest_NQR_line_MHz": 3.79}}}, "ground_state": {"method": "r²SCAN", "program": "dft", "energy_above_hull_meV_per_atom": 100, "magnetic_order": "none"}, "notes_on_the_results": {"notes": ["At Ta1 and Ta2, a coarser mesh of k-points may change the gradient by up to a quarter, or by 0.04 × 10²¹ V/m² where it is small."]}, "run_times": {"this_property": ["r²SCAN single point with electric field gradients (8 atoms, 3,072 k-points): 14 s on 16 vCPUs (AMD EPYC).", "r²SCAN single point with electric field gradients (8 atoms, 1,440 k-points): 26 s on 4 vCPUs (AMD EPYC).", "Together these used 5.5 vCPU-minutes."]}}